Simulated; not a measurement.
{"formula": "VWCr14", "space_group": "Cmmm", "property": "orbital make-up of the electronic states", "method": {"name": "r²SCAN, with Löwdin's projections of the states", "program": "our DFT code", "known_error": "In our tests on 61 crystals, our DFT code and VASP agreed within 0.05 eV on a centre and 1 point on a share nine times in ten, but another choice of orbitals often changes a share by 10 to 60% of itself, and typically moves a centre by 0.1 eV, or by 0.3 for an early metal's d and 0.7 for a metal's p."}, "notes": ["Our DFT code projects the states on free atoms' orbitals, made orthogonal by Löwdin's method, and our own script averages over energy, so counts and shares are approximate.", "A shell's centre is the mean energy of the middle 80% of its filled states, over all its element's atoms, and its marks are the means around their 10% and 90% points. Its count includes its share of the bonds, so a formally empty shell has one too.", "Energies are from the Fermi level, and states are counted down to −17 eV. A shell may have gaps between its marks, so its centre is a mean and needn't be a level. Weight in a distant band can pull a mark far out, and the centre too.", "Densities of states are of both spins, and are converged to about 5%, except beside narrow peaks and in dips. Those at the Fermi level are averaged over about 0.1 eV, so beside a steep edge they take in its tail.", "The rest of the states lies in shells that aren't named, such as most elements' outer s, or in no orbital, as between the atoms. Most metals' empty p shells aren't projected on, so their neighbours' counts and shares take in part of that weight.", "These states are calculated without spin–orbit coupling, which would split W 5d.", "The remaining notes are on the crystal's structure and ground state.", "r²SCAN puts the magnetic metals Cr, Fe and Co too low in energy beside many of their compounds, so one that has been made can seem unstable, most of all where that element is among its competing phases.", "The magnetic orders were compared without spin–orbit coupling, which is strong on W, and can change which is lowest.", "r²SCAN can give a metal moments that are too large, or that the real one lacks, and can choose the wrong order.", "r²SCAN's large moments on Cr made several metals' volumes over 5% too large in our tests."], "structure": {"cell": {"a": 5.937, "b": 8.405, "c": 8.406}, "sites": [["V", "2a", 0, 0, 0], ["W", "2b", 0.5, 0, 0], ["Cr", "2c", 0.5, 0, 0.5], ["Cr", "2d", 0, 0, 0.5], ["Cr", "4e", 0.25, 0.25, 0], ["Cr", "4f", 0.25, 0.25, 0.5], ["Cr", "8n", 0, 0.2492, 0.2527], ["Cr", "8o", 0.2492, 0, 0.2511]], "relaxed_in": "r²SCAN", "starting_structure": "a calculated one from the Alexandria database"}, "values": {"filled_shells": {"V 3d": {"electrons_per_atom": 3.9, "centre_eV": -1.51, "lower_mark_eV": -3.5, "upper_mark_eV": -0.4}, "W 5d": {"electrons_per_atom": 5.1, "centre_eV": -2.57, "lower_mark_eV": -4.1, "upper_mark_eV": -0.8}, "Cr 3d": {"electrons_per_atom": 5.1, "centre_eV": -2.15, "lower_mark_eV": -3.7, "upper_mark_eV": -1.0}}, "states_at_the_fermi_level_per_eV_per_atom": 0.22, "mean_states_per_eV_per_atom_in_ranges_from_the_fermi_level": {"−1.5 to 0 eV": 1.13, "−0.3 to 0 eV": 0.33, "0 to 0.3 eV": 0.16, "0 to 1.5 eV": 0.64}, "shares_at_the_fermi_level_percent": {"Cr 3d": 45, "V 3d": 14, "W 5d": 7, "the rest": 34}, "states_at_the_fermi_level_per_eV_per_atom_of_its_element": {"V 3d": 0.49, "W 5d": 0.25, "Cr 3d": 0.11}}, "ground_state": {"method": "r²SCAN", "program": "our DFT code", "energy_above_hull_meV_per_atom": 44, "magnetic_order": "ferrimagnetic"}, "notes_on_the_results": {"notes": ["Within 1.5 eV of the Fermi level the density of states, per eV and atom and averaged over about 0.1 eV, is highest (2.33) at −1.45 eV. It stays above half of that from −2.88 to −0.78 eV, which reaches beyond those 1.5 eV. Within 1.5 eV of the Fermi level it is lowest (0.13) at +0.40 eV."]}, "run_times": {"this_property": ["Our DFT code, r²SCAN single point with density of states (16 atoms, 320 k-points, 1,568-point k-mesh for the density of states, spin-polarised): 1.9 min on 16 vCPUs (AMD EPYC)."]}}